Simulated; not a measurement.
{"formula": "WMo2Te4Se2", "space_group": "P3m1", "property": "electric field gradients and quadrupole couplings", "method": {"name": "r²SCAN+rVV10", "program": "dft", "known_error": "In our tests on 74 crystals, 83 quadrupole couplings of various elements lay typically 10% from the measured ones, and within 25% four times in five, though small ones can be far off."}, "notes": ["The gradients are for atoms at rest. Vzz is the tensor's principal value of largest size. A coupling is the size of eQVzz/h, for the isotope's tabulated quadrupole moment Q (Stone, IAEA, INDC(NDS)-0833, 2021). A site's number counts its element's sites in the structure's order.", "Spin–orbit coupling is left out, which can move the gradients at and beside W and Te. In our tests it moved some heavy elements' by next to nothing, and Bi's in Bi₂Se₃ by over half.", "We haven't compared a gradient at W with measurement, so the known error doesn't cover it.", "The remaining notes are on the crystal's structure and ground state.", "Without spin–orbit coupling, a narrow gap in r²SCAN+rVV10 of a compound of Sb, Te, Hg or Tl can be too wide as well as too narrow."], "structure": {"cell": {"a": 3.451, "c": 21.477}, "sites": [["W", "1a", 0, 0, 0], ["Mo", "1a", 0, 0, 0.348], ["Mo", "1b", "1/3", "2/3", 0.6826], ["Te", "1a", 0, 0, 0.5974], ["Te", "1a", 0, 0, 0.7677], ["Te", "1b", "1/3", "2/3", 0.2629], ["Te", "1b", "1/3", "2/3", 0.4332], ["Se", "1b", "1/3", "2/3", 0.0752], ["Se", "1b", "1/3", "2/3", 0.9248]], "relaxed_in": "r²SCAN+rVV10", "starting_structure": "a calculated one from the Alexandria database"}, "values": {"sites": {"W": {"Vzz_1e21_V_per_m2": -20.8, "asymmetry": 0.0}, "Mo1": {"Vzz_1e21_V_per_m2": -5.27, "asymmetry": 0.0, "Vzz_axis": "along c", "isotope": "95Mo", "quadrupole_coupling_size_MHz": 2.8, "highest_NQR_line_MHz": 0.841}, "Mo2": {"Vzz_1e21_V_per_m2": -5.33, "asymmetry": 0.0, "Vzz_axis": "along c", "isotope": "95Mo", "quadrupole_coupling_size_MHz": 2.84, "highest_NQR_line_MHz": 0.851}, "Te1": {"Vzz_1e21_V_per_m2": -19.4, "asymmetry": 0.0}, "Te2": {"Vzz_1e21_V_per_m2": -19.8, "asymmetry": 0.0}, "Te3": {"Vzz_1e21_V_per_m2": -20.4, "asymmetry": 0.0}, "Te4": {"Vzz_1e21_V_per_m2": -19.3, "asymmetry": 0.0}, "Se1": {"Vzz_1e21_V_per_m2": -11.3, "asymmetry": 0.0}, "Se2": {"Vzz_1e21_V_per_m2": -10.6, "asymmetry": 0.0}}}, "ground_state": {"method": "r²SCAN+rVV10", "program": "dft", "energy_above_hull_meV_per_atom": 42, "magnetic_order": "none"}, "notes_on_the_results": {"notes": ["By Löwdin's projections, Mo1's d orbitals hold 5.49 electrons, and dxy + dx²−y² − (dxz + dyz)/2 − dz² is +0.03, with z along the axis of Vzz; Mo2's d orbitals hold 5.49 electrons, and dxy + dx²−y² − (dxz + dyz)/2 − dz² is +0.03, with z along the axis of Vzz. These counts move charge from anions to cations, so they compare only between sites with like neighbours, and to about 0.03 electron. A positive imbalance makes Vzz more positive, but uneven p orbitals, which aren't counted, often outweigh it."]}, "run_times": {"this_property": ["r²SCAN+rVV10 single point with electric field gradients (9 atoms, 225 k-points): 29 s on 4 vCPUs (AMD EPYC).", "r²SCAN+rVV10 single point (9 atoms, 225 k-points): 58 s on 4 vCPUs (Intel Xeon).", "Together these used 5.8 vCPU-minutes."]}}